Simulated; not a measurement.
{"formula": "SrLaPd4", "space_group": "F-43m", "property": "plasma frequency and Fermi velocity", "method": {"name": "r²SCAN", "program": "The DFT code and BoltzTraP2 26.3.1", "known_error": "In our tests on 28 metals, its plasma frequencies missed the measured ones by 13% in the median and were mostly too high, most of all in the magnets Fe and FeSn, at 1.7 and 2.6 times the measured."}, "notes": ["BoltzTraP2 interpolated the bands from 72 irreducible k-points. The sums over the Fermi surface are at 300 K, without spin–orbit coupling. The plasma frequency is Drude's, unscreened. All electrons are taken to have one mean free path λ, which isn't calculated. Correlations that make electrons heavier are left out."], "values": {"plasma_frequency_eV": 3.64, "rms_fermi_velocity_1e5_m_per_s": 3.84, "resistivity_times_mean_free_path_1e-16_ohm_m2": 15.4}, "structure": {"cell": {"a": 7.838}, "sites": [["Sr", "4a", 0, 0, 0], ["La", "4c", 0.25, 0.25, 0.25], ["Pd", "16e", 0.625, 0.625, 0.625]], "relaxed_in": "r²SCAN", "starting_structure": "a calculated one from the Alexandria database"}, "ground_state": {"method": "r²SCAN", "program": "dft", "energy_above_hull_meV_per_atom": 24, "magnetic_order": "none"}, "notes_on_the_results": {"notes": ["On their own k-mesh, these sums have 0.69 states per eV and atom at the Fermi level."]}, "run_times": {"this_property": ["r²SCAN single point with band energies, 2 runs (6 atoms, 7×7×7 k-mesh): 10 s (bands at 35 k-points) and 14 s (bands at 72 k-points) on 4 vCPUs (AMD EPYC).", "r²SCAN single point with band energies (6 atoms, 7×7×7 k-mesh, bands at 320 k-points): 13 s on 16 vCPUs (AMD EPYC).", "BoltzTraP2, band interpolation and Boltzmann transport, 2 runs (6 atoms, 6 bands): 4 s (35 irreducible k-points) and 5 s (72 irreducible k-points) on 4 vCPUs (AMD EPYC).", "Together these used 5.7 vCPU-minutes."]}}